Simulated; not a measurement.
{"series": "On surfaces of AlF₃, Al(CH₃)₃ hands one CH₃ to a metal atom, and leaves with one of the surface's halogen atoms", "what_changes": "the face or the site", "about": "These values are gathered from the members' own records, and the series may have further members that aren't given here. A pair of members is compared in the methods that have both. The methods disagree on it if two put it in opposite orders, each by more than any stated margin, and it's otherwise too close to tell if one is within that margin. Signs are counted likewise. A percentage is null where the mean size is within the margin. Agreement between methods doesn't show that they're right.", "quantities": [{"quantity": "the barrier from the lowest earlier minimum on the surface to the saddle, in eV"}, {"quantity": "the largest rise on the whole way from the reactants to the products, any desorption included, in eV", "methods_and_checks": ["A model of a step in thermal atomic layer etching. Materials and reagents are varied systematically, so this pair needn't be a known or workable etch. A star marks what is bound to the surface. Each gas is the one written molecule, though some would condense or form dimers, as those of Al and Ga do strongly. Plane-wave PAW DFT on slabs in the DFT code, with no zero-point terms. A learned potential proposed the structures, r²SCAN+rVV10 converged them, and any other method is a single point on those. This sort missed our check against the temperatures at which chlorosilanes begin to exchange Cl for F on fluoride powders, which tests only an order. Over 14 cases, the path's highest point over the free reagent in r²SCAN+rVV10 put 16 of 22 like pairs (73%) in the measured order, where the mark was 75% and chance gives 50%. No other reagent or sort of surface was tested. Si(CH₃)₄, which doesn't react, lay above SiCl₄ on 5 of the 5 fluorides that have both values, where the mark was 5 of 6. No single step's measured barrier was found. RPBE has no dispersion term, so can put a state that dispersion binds, as it does a large adsorbed molecule, far too high. The methods' agreement is therefore also counted without it. A search with twice the effort and another seed led DFT to a highest saddle or a product over 0.1 eV lower in 8 of 28 repeated cases (by up to 1.19 eV), and to another sort of outcome in 3. On bare oxides alone, it found a lower one in 4 of 7. "], "members": [{"member": "amorphous AlF₃", "note": "F* + Al(CH₃)₃ → CH₃* + AlF(CH₃)₂. Al goes to a terminal F of the same Al atom. The Al–F bond is already made at the path's start, and its forming may have a barrier. In r²SCAN+rVV10 this path's own products lie 0.5 eV above the saddle. In r²SCAN+rVV10 it is the leaving molecule's desorption (with any later settling of the surface), after the exchange, from the most strongly bound state that a separate search found, into which no path was calculated. Along the path alone it's 1.30 eV. Its own record lists a doubt.", "r²SCAN+rVV10": 2.36, "HSE06-D3(BJ)": 2.21, "rev-vdW-DF2": 2.01, "RPBE": 1.13, "ωB97M-V": 2.28}, {"member": "α-AlF₃(01-12) at its fivefold site", "note": "F* + Al(CH₃)₃ → CH₃* + AlF(CH₃)₂. Al goes to a terminal F that isn't bonded to that Al atom. In r²SCAN+rVV10 it is the leaving molecule's desorption (with any later settling of the surface), after the exchange, from the most strongly bound state that a separate search found, into which no path was calculated. Along the path alone it's 2.66 eV. No saddle was found on its path. Its own record lists a doubt.", "r²SCAN+rVV10": 3.14, "HSE06-D3(BJ)": 2.98, "rev-vdW-DF2": 2.73, "RPBE": 1.86, "ωB97M-V": 3.04}, {"member": "α-AlF₃(01-12) at its sixfold site", "note": "F* + Al(CH₃)₃ → CH₃* + AlF(CH₃)₂. Al goes to a terminal F of the same Al atom. The Al–F bond is already made at the path's start, and its forming may have a barrier. The barrier counts from a state in which one of the gas's ligands is also bonded to another metal atom than the reacting one, and so includes its release from there. In r²SCAN+rVV10 this path's own products lie 0.2 eV above the saddle. In r²SCAN+rVV10 it is the leaving molecule's desorption (with any later settling of the surface), after the exchange, from the most strongly bound state that a separate search found, into which no path was calculated. Along the path alone it's 2.04 eV. Its own record lists a doubt.", "r²SCAN+rVV10": 2.88, "HSE06-D3(BJ)": 2.71, "rev-vdW-DF2": 2.47, "RPBE": 1.53, "ωB97M-V": 2.78}, {"member": "α-AlF₃(01-12) with one added AlF₃ unit", "note": "F* + Al(CH₃)₃ → CH₃* + AlF(CH₃)₂. Al goes to a terminal F of the same Al atom. The Al–F bond is already made at the path's start, and its forming may have a barrier. The barrier counts from a state in which one of the gas's ligands is also bonded to another metal atom than the reacting one, and so includes its release from there. In r²SCAN+rVV10 this path's own products lie 0.1 eV above the saddle. No path was converged up to one of its minima, so a higher saddle may lie there. In r²SCAN+rVV10 it is the leaving molecule's desorption (with any later settling of the surface), after the exchange, from the most strongly bound state that a separate search found, into which no path was calculated. Along the path alone it's 2.17 eV. Its own record lists a doubt.", "r²SCAN+rVV10": 2.9, "HSE06-D3(BJ)": 2.74, "rev-vdW-DF2": 2.51, "RPBE": 1.61, "ωB97M-V": 2.81}, {"member": "α-AlF₃(11-20)", "note": "F* + Al(CH₃)₃ → CH₃* + AlF(CH₃)₂. Al goes to a terminal F of the same Al atom. The Al–F bond is already made at the path's start, and its forming may have a barrier. In r²SCAN+rVV10 this path's own products lie 1.5 eV above the saddle. In r²SCAN+rVV10 it is the leaving molecule's desorption (with any later settling of the surface), after the exchange, from the most strongly bound state that a separate search found, into which no path was calculated. Along the path alone it's 1.91 eV.", "r²SCAN+rVV10": 2.49, "HSE06-D3(BJ)": 2.33, "rev-vdW-DF2": 2.1, "RPBE": 1.21, "ωB97M-V": 2.39}], "agreement": {"margin": 0.03, "all methods but RPBE": {"on_each_member's_sign": {"agree": 5, "disagree": 0}, "on_each_pair's_order": {"agree": 9, "disagree": 0, "too_close_to_tell": 1}}, "all methods": {"on_each_member's_sign": {"agree": 5, "disagree": 0}, "on_each_pair's_order": {"agree": 9, "disagree": 0, "too_close_to_tell": 1}}, "HSE06-D3(BJ) against r²SCAN+rVV10": {"on_each_member's_sign": {"agree": 5, "disagree": 0}, "on_each_pair's_order": {"agree": 9, "disagree": 0, "too_close_to_tell": 1}, "mean_difference": -0.16, "mean_absolute_difference_as_percent_of_the_mean_size": 5.8, "mean_absolute_difference_in_changes_between_members_as_percent_of_their_mean_size": 2.0}, "rev-vdW-DF2 against r²SCAN+rVV10": {"on_each_member's_sign": {"agree": 5, "disagree": 0}, "on_each_pair's_order": {"agree": 9, "disagree": 0, "too_close_to_tell": 1}, "mean_difference": -0.39, "mean_absolute_difference_as_percent_of_the_mean_size": 14.2, "mean_absolute_difference_in_changes_between_members_as_percent_of_their_mean_size": 7.1}, "ωB97M-V against r²SCAN+rVV10": {"on_each_member's_sign": {"agree": 5, "disagree": 0}, "on_each_pair's_order": {"agree": 9, "disagree": 0, "too_close_to_tell": 1}, "mean_difference": -0.094, "mean_absolute_difference_as_percent_of_the_mean_size": 3.4, "mean_absolute_difference_in_changes_between_members_as_percent_of_their_mean_size": 2.5}, "RPBE against r²SCAN+rVV10": {"on_each_member's_sign": {"agree": 5, "disagree": 0}, "on_each_pair's_order": {"agree": 9, "disagree": 0, "too_close_to_tell": 1}, "mean_difference": -1.29, "mean_absolute_difference_as_percent_of_the_mean_size": 46.7, "mean_absolute_difference_in_changes_between_members_as_percent_of_their_mean_size": 12.7}}}, {"quantity": "the saddle's energy from the gas, in eV"}, {"quantity": "the adsorption energy, in eV", "methods_and_checks": ["A model of a step in thermal atomic layer etching. Materials and reagents are varied systematically, so this pair needn't be a known or workable etch. A star marks what is bound to the surface. Each gas is the one written molecule, though some would condense or form dimers, as those of Al and Ga do strongly. Plane-wave PAW DFT on slabs in the DFT code, with no zero-point terms. A learned potential proposed the structures, r²SCAN+rVV10 converged them, and any other method is a single point on those. This sort missed our check against the temperatures at which chlorosilanes begin to exchange Cl for F on fluoride powders, which tests only an order. Over 14 cases, the path's highest point over the free reagent in r²SCAN+rVV10 put 16 of 22 like pairs (73%) in the measured order, where the mark was 75% and chance gives 50%. No other reagent or sort of surface was tested. Si(CH₃)₄, which doesn't react, lay above SiCl₄ on 5 of the 5 fluorides that have both values, where the mark was 5 of 6. No single step's measured barrier was found. RPBE has no dispersion term, so can put a state that dispersion binds, as it does a large adsorbed molecule, far too high. The methods' agreement is therefore also counted without it. A search with twice the effort and another seed led DFT to a highest saddle or a product over 0.1 eV lower in 8 of 28 repeated cases (by up to 1.19 eV), and to another sort of outcome in 3. On bare oxides alone, it found a lower one in 4 of 7. "], "members": [{"member": "amorphous AlF₃", "note": "F* + Al(CH₃)₃ → CH₃* + AlF(CH₃)₂. The gas is bound as an adduct, by its Al to the surface's F. Its own record lists a doubt.", "r²SCAN+rVV10": -1.15, "HSE06-D3(BJ)": -1.05, "rev-vdW-DF2": -0.94, "RPBE": -0.33, "ωB97M-V": -1.09}, {"member": "α-AlF₃(01-12) at its fivefold site", "note": "F* + Al(CH₃)₃ → CH₃* + AlF(CH₃)₂. The gas is bound as an adduct, by its Al to the surface's F. Its own record lists a doubt.", "r²SCAN+rVV10": -1.95, "HSE06-D3(BJ)": -1.83, "rev-vdW-DF2": -1.63, "RPBE": -0.65, "ωB97M-V": -1.87}, {"member": "α-AlF₃(01-12) at its sixfold site", "note": "F* + Al(CH₃)₃ → CH₃* + AlF(CH₃)₂. The gas is bound as an adduct, by its Al to the surface's F. Its own record lists a doubt.", "r²SCAN+rVV10": -1.93, "HSE06-D3(BJ)": -1.82, "rev-vdW-DF2": -1.62, "RPBE": -0.61, "ωB97M-V": -1.86}, {"member": "α-AlF₃(01-12) with one added AlF₃ unit", "note": "F* + Al(CH₃)₃ → CH₃* + AlF(CH₃)₂. The gas is bound as an adduct, by its Al to the surface's F. Its own record lists a doubt.", "r²SCAN+rVV10": -1.96, "HSE06-D3(BJ)": -1.84, "rev-vdW-DF2": -1.62, "RPBE": -0.58, "ωB97M-V": -1.88}, {"member": "α-AlF₃(11-20)", "note": "F* + Al(CH₃)₃ → CH₃* + AlF(CH₃)₂. The gas is bound as an adduct, by its Al to the surface's F.", "r²SCAN+rVV10": -2.09, "HSE06-D3(BJ)": -1.93, "rev-vdW-DF2": -1.71, "RPBE": -0.66, "ωB97M-V": -1.98}], "agreement": {"margin": 0.03, "all methods but RPBE": {"on_each_member's_sign": {"agree": 5, "disagree": 0}, "on_each_pair's_order": {"agree": 7, "disagree": 0, "too_close_to_tell": 3}}, "all methods": {"on_each_member's_sign": {"agree": 5, "disagree": 0}, "on_each_pair's_order": {"agree": 6, "disagree": 0, "too_close_to_tell": 4}}, "HSE06-D3(BJ) against r²SCAN+rVV10": {"on_each_member's_sign": {"agree": 5, "disagree": 0}, "on_each_pair's_order": {"agree": 7, "disagree": 0, "too_close_to_tell": 3}, "mean_difference": 0.122, "mean_absolute_difference_as_percent_of_the_mean_size": 6.7, "mean_absolute_difference_in_changes_between_members_as_percent_of_their_mean_size": 6.8}, "rev-vdW-DF2 against r²SCAN+rVV10": {"on_each_member's_sign": {"agree": 5, "disagree": 0}, "on_each_pair's_order": {"agree": 7, "disagree": 0, "too_close_to_tell": 3}, "mean_difference": 0.312, "mean_absolute_difference_as_percent_of_the_mean_size": 17.2, "mean_absolute_difference_in_changes_between_members_as_percent_of_their_mean_size": 19.4}, "ωB97M-V against r²SCAN+rVV10": {"on_each_member's_sign": {"agree": 5, "disagree": 0}, "on_each_pair's_order": {"agree": 7, "disagree": 0, "too_close_to_tell": 3}, "mean_difference": 0.08, "mean_absolute_difference_as_percent_of_the_mean_size": 4.4, "mean_absolute_difference_in_changes_between_members_as_percent_of_their_mean_size": 5.8}, "RPBE against r²SCAN+rVV10": {"on_each_member's_sign": {"agree": 5, "disagree": 0}, "on_each_pair's_order": {"agree": 6, "disagree": 0, "too_close_to_tell": 4}, "mean_difference": 1.25, "mean_absolute_difference_as_percent_of_the_mean_size": 68.8, "mean_absolute_difference_in_changes_between_members_as_percent_of_their_mean_size": 68.1}}}, {"quantity": "the reaction energy, in eV", "methods_and_checks": ["A model of a step in thermal atomic layer etching. Materials and reagents are varied systematically, so this pair needn't be a known or workable etch. A star marks what is bound to the surface. Each gas is the one written molecule, though some would condense or form dimers, as those of Al and Ga do strongly. Plane-wave PAW DFT on slabs in the DFT code, with no zero-point terms. A learned potential proposed the structures, r²SCAN+rVV10 converged them, and any other method is a single point on those. This sort missed our check against the temperatures at which chlorosilanes begin to exchange Cl for F on fluoride powders, which tests only an order. Over 14 cases, the path's highest point over the free reagent in r²SCAN+rVV10 put 16 of 22 like pairs (73%) in the measured order, where the mark was 75% and chance gives 50%. No other reagent or sort of surface was tested. Si(CH₃)₄, which doesn't react, lay above SiCl₄ on 5 of the 5 fluorides that have both values, where the mark was 5 of 6. No single step's measured barrier was found. RPBE has no dispersion term, so can put a state that dispersion binds, as it does a large adsorbed molecule, far too high. The methods' agreement is therefore also counted without it. A search with twice the effort and another seed led DFT to a highest saddle or a product over 0.1 eV lower in 8 of 28 repeated cases (by up to 1.19 eV), and to another sort of outcome in 3. On bare oxides alone, it found a lower one in 4 of 7. "], "members": [{"member": "amorphous AlF₃", "note": "F* + Al(CH₃)₃ → CH₃* + AlF(CH₃)₂. Its own record lists a doubt.", "r²SCAN+rVV10": -0.22, "HSE06-D3(BJ)": -0.24, "rev-vdW-DF2": -0.29, "RPBE": -0.25, "ωB97M-V": -0.26}, {"member": "α-AlF₃(01-12) at its fivefold site", "note": "F* + Al(CH₃)₃ → CH₃* + AlF(CH₃)₂. Its own record lists a doubt.", "r²SCAN+rVV10": 0.71, "HSE06-D3(BJ)": 0.72, "rev-vdW-DF2": 0.62, "RPBE": 0.78, "ωB97M-V": 0.66}, {"member": "α-AlF₃(01-12) at its sixfold site", "note": "F* + Al(CH₃)₃ → CH₃* + AlF(CH₃)₂. Its own record lists a doubt.", "r²SCAN+rVV10": -0.01, "HSE06-D3(BJ)": -0.04, "rev-vdW-DF2": -0.09, "RPBE": 0.0, "ωB97M-V": -0.06}, {"member": "α-AlF₃(01-12) with one added AlF₃ unit", "note": "F* + Al(CH₃)₃ → CH₃* + AlF(CH₃)₂. Its own record lists a doubt.", "r²SCAN+rVV10": -0.31, "HSE06-D3(BJ)": -0.33, "rev-vdW-DF2": -0.38, "RPBE": -0.36, "ωB97M-V": -0.35}, {"member": "α-AlF₃(11-20)", "note": "F* + Al(CH₃)₃ → CH₃* + AlF(CH₃)₂.", "r²SCAN+rVV10": -0.3, "HSE06-D3(BJ)": -0.32, "rev-vdW-DF2": -0.35, "RPBE": -0.22, "ωB97M-V": -0.34}], "agreement": {"margin": 0.03, "all methods but RPBE": {"on_each_member's_sign": {"agree": 4, "disagree": 0, "too_close_to_tell": 1}, "on_each_pair's_order": {"agree": 9, "disagree": 0, "too_close_to_tell": 1}}, "all methods": {"on_each_member's_sign": {"agree": 4, "disagree": 0, "too_close_to_tell": 1}, "on_each_pair's_order": {"agree": 8, "disagree": 0, "too_close_to_tell": 2}}, "HSE06-D3(BJ) against r²SCAN+rVV10": {"on_each_member's_sign": {"agree": 4, "disagree": 0, "too_close_to_tell": 1}, "on_each_pair's_order": {"agree": 9, "disagree": 0, "too_close_to_tell": 1}, "mean_difference": -0.016, "mean_absolute_difference_as_percent_of_the_mean_size": 6.5, "mean_absolute_difference_in_changes_between_members_as_percent_of_their_mean_size": 3.4}, "rev-vdW-DF2 against r²SCAN+rVV10": {"on_each_member's_sign": {"agree": 4, "disagree": 0, "too_close_to_tell": 1}, "on_each_pair's_order": {"agree": 9, "disagree": 0, "too_close_to_tell": 1}, "mean_difference": -0.072, "mean_absolute_difference_as_percent_of_the_mean_size": 23.2, "mean_absolute_difference_in_changes_between_members_as_percent_of_their_mean_size": 3.9}, "ωB97M-V against r²SCAN+rVV10": {"on_each_member's_sign": {"agree": 4, "disagree": 0, "too_close_to_tell": 1}, "on_each_pair's_order": {"agree": 9, "disagree": 0, "too_close_to_tell": 1}, "mean_difference": -0.044, "mean_absolute_difference_as_percent_of_the_mean_size": 14.2, "mean_absolute_difference_in_changes_between_members_as_percent_of_their_mean_size": 1.3}, "RPBE against r²SCAN+rVV10": {"on_each_member's_sign": {"agree": 4, "disagree": 0, "too_close_to_tell": 1}, "on_each_pair's_order": {"agree": 8, "disagree": 0, "too_close_to_tell": 2}, "mean_difference": 0.016, "mean_absolute_difference_as_percent_of_the_mean_size": 15.5, "mean_absolute_difference_in_changes_between_members_as_percent_of_their_mean_size": 15.5}}}]}